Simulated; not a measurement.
{"formula": "AgCrSnS4", "space_group": "Imma", "property": "electric field gradients and quadrupole couplings", "method": {"name": "r²SCAN", "program": "dft", "known_error": "In our tests on 74 crystals, none a known magnet or with a U, 83 quadrupole couplings lay typically 10% from the measured ones, but small ones can be far off, and in four salts with nearly degenerate d orbitals Fe's Mössbauer splittings were mostly 1.6 to 3 times too large."}, "notes": ["The gradients are for atoms at rest. Vzz is the tensor's principal value of largest size. A coupling is the size of eQVzz/h, for the isotope's tabulated quadrupole moment Q (Stone, IAEA, INDC(NDS)-0833, 2021). A site's number counts its element's sites in the structure's order.", "Spin–orbit coupling is left out, which can move the gradients at and beside Sn. In our tests it moved some heavy elements' by next to nothing, and Bi's in Bi₂Se₃ by over half.", "The gradients are those of the magnetic state, whose order, uneven filling of the orbitals or slight distortion can give a site a gradient or an asymmetry that the structure's symmetry forbids. Where it makes a site's atoms differ, the largest is given. An NQR line leaves out the hyperfine field of that order, which would split it.", "The remaining notes are on the crystal's structure and ground state.", "r²SCAN can choose the wrong magnetic order, or give one to a crystal that really has none."], "caution": "Some of these results are doubtful; see the notes after them.", "structure": {"cell": {"a": 7.307, "b": 7.547, "c": 10.439}, "sites": [["Ag", "4e", 0, 0.25, 0.6419], ["Cr", "4c", 0.25, 0.25, 0.25], ["Sn", "4a", 0, 0, 0], ["S", "8h", 0, 0.0354, 0.2434], ["S", "8i", 0.2403, 0.25, 0.0166]], "relaxed_in": "r²SCAN", "starting_structure": "a calculated one from the Materials Project"}, "values": {"sites": {"Ag": {"Vzz_1e21_V_per_m2": -3.26, "asymmetry": 0.89}, "Cr": {"Vzz_1e21_V_per_m2": -0.75, "asymmetry": 0.01, "isotope": "53Cr", "quadrupole_coupling_size_MHz": 2.72, "highest_NQR_line_MHz": 1.36}, "Sn": {"Vzz_1e21_V_per_m2": -3.98, "asymmetry": 0.3}, "S1": {"Vzz_1e21_V_per_m2": 4.46, "asymmetry": 0.11, "Vzz_axis": "at 72° to its shortest bond (to Cr)", "isotope": "33S", "quadrupole_coupling_size_MHz": 7.49, "highest_NQR_line_MHz": 3.75}, "S2": {"Vzz_1e21_V_per_m2": -3.78, "asymmetry": 0.94, "Vzz_axis": "towards a neighbouring Ag", "isotope": "33S", "quadrupole_coupling_size_MHz": 6.34, "highest_NQR_line_MHz": 3.61}}}, "ground_state": {"method": "r²SCAN", "program": "dft", "energy_above_hull_meV_per_atom": 0, "magnetic_order": "antiferromagnetic"}, "notes_on_the_results": {"notes": ["By Löwdin's projections, S1's p orbital along the axis of Vzz holds 1.48 electrons, and the two across it 1.63 each on average; S2's p orbital along the axis of Vzz holds 1.67 electrons, and the two across it 1.52 each on average. These counts move charge from anions to cations, so they compare only between sites with like neighbours, and to about 0.03 electron. In our tests an imbalance of under 0.2 electron followed the gradient poorly.", "Where the asymmetry is near 1, Vzz's sign and axis say little.", "The remaining notes are on the crystal's structure and ground state.", "Without a U, the gap in r²SCAN of a compound with moments on an open d shell can be several times too narrow."]}, "run_times": {"this_property": ["r²SCAN single point with electric field gradients (28 atoms, 72 k-points, spin-polarised): 29 s on 16 vCPUs (AMD EPYC).", "r²SCAN single point (28 atoms, 72 k-points, spin-polarised): 35 s on 16 vCPUs (AMD EPYC).", "Together these used 17 vCPU-minutes."]}}